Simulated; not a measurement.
{"formula": "TeO3", "space_group": "R-3c", "property": "spin–orbit splittings at the band edges", "method": {"name": "r²SCAN with spin–orbit coupling", "program": "dft", "known_error": "In our tests on 11 semiconductors with no atom heavier than tellurium, r²SCAN's split-off energies were typically 5% under the measured ones (in Carrier and Wei, arXiv:cond-mat/0403409), while its gaps are usually too narrow, and its spin splittings have had only one test against measurement (Sakano et al., arXiv:1205.3005)."}, "notes": ["The bands, and so the gap, were made self-consistent with spin–orbit coupling, with no atom moved.", "The crystal has an inversion, which with time reversal keeps every level twofold, so no band's spins are split.", "Coordinates of k are in the reciprocal axes of the conventional cell.", "The remaining notes are on the crystal's structure and ground state.", "The gap in r²SCAN is typically 20 to 30% too narrow, by our tests."], "structure": {"cell": {"a": 4.945, "c": 13.079}, "sites": [["Te", "6b", 0, 0, 0], ["O", "18e", 0.3644, 0, 0.25]], "relaxed_in": "r²SCAN", "starting_structure": "a measured one from the Crystallography Open Database"}, "values": {"r²SCAN_gap_without_the_coupling_eV": 1.96, "r²SCAN_gap_with_the_coupling_eV": 1.96, "valence_top_at": "near k = (0.12, 0, 0.19)", "conduction_bottom_at": "Γ", "valence_spin_splitting_meV": 0, "valence_spin_splitting_coefficient_α_eV_Å": 0, "conduction_spin_splitting_meV": 0, "conduction_spin_splitting_coefficient_α_eV_Å": 0}, "measured": ["Measured: band gap 3.25 eV (VF3-type rhombohedral (phase I, beta-TeO3), powder).", "Measured: optical gap 3.1 eV (at an unstated temperature, by diffuse reflectance)."], "ground_state": {"method": "r²SCAN", "program": "dft", "energy_above_hull_meV_per_atom": 0, "magnetic_order": "none"}, "notes_on_the_results": {"notes": ["Without the coupling, neither edge is a threefold level that lies clear of the other bands, so no split-off energy is given."]}, "run_times": {"this_property": ["r²SCAN+SOC single point with band energies (8 atoms, 100 k-points, with a search for the band edges): 22 s on 16 vCPUs (Intel Xeon)."]}}